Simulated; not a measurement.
{"formula": "Au", "space_group": "Im-3m", "property": "surface energy and work function", "of": {"face": "(2 1 1)", "termination": "Au, with Au at 1.34 Å beneath it as cut"}, "method": {"name": "r²SCAN on a slab", "program": "dft", "known_error": "In our r²SCAN tests, work functions were 0.2 eV too low on average and up to 0.7 (37 faces of 16 crystals), and five elements' mean surface energies within 21% of measurement; compounds' are untested."}, "notes": ["The surface stress is rough: in our test on one face of a metal, it went from 0.8 to 1.9 N/m with the mesh and the thickness.", "The cut breaks 60.8 Au–Au (2.84 to 3.28 Å) bonds per nm², for the two new faces together.", "The slab is bare and stoichiometric. A learned potential (PET-OMat) chose its cut and starting positions, from which r²SCAN relaxed it, with its middle held. A reconstruction may have been missed, and no other thickness was tried.", "The values leave out spin–orbit coupling."], "caution": "Some of these results are doubtful; see the notes after them.", "structure": {"cell": {"a": 3.278}, "sites": [["Au", "2a", 0, 0, 0]], "relaxed_in": "r²SCAN", "starting_structure": "a calculated one from the Materials Cloud three-dimensional crystals database, as copied in the data set Massive Atomic Diversity", "slab": {"atoms": 12, "thickness_A": 16.1, "surface_cell": {"a": 2.84, "b": 4.64, "gamma": 90.0}}}, "values": {"surface_energy_J_per_m2": 0.87, "work_function_eV": 5.04, "tensile_surface_stress_averaged_over_directions_N_per_m": 0.5, "outer_atoms_move_out_from_slab_middle_A": {"Au": -0.29}}, "measured": ["Measured on Au (Fm-3m): mean surface energy 1.4 J/m² (solid-vapor).", "Measured on Au (fcc, Fm-3m): mean surface energy 1.4 J/m².", "Measured on Au (Fm-3m): work function 5.1 eV (photoelectric).", "Measured on Au (Fm-3m): work function 5.3 eV (approximate).", "Measured on Au (phase not stated): work function 5.1 eV (clean surface in vacuum)."], "ground_state": {"method": "r²SCAN", "program": "dft", "energy_above_hull_meV_per_atom": 20, "magnetic_order": "none"}, "notes_on_the_results": {"notes": ["Relaxing moves Au atoms by up to 1.0 Å, so the values are of a face that has rearranged, and may no longer end as it was cut.", "Another cut of this face gives 0.93 J/m².", "The remaining notes are on the crystal's structure and ground state.", "Another structure of this formula, one from the Materials Project in space group Fm-3m, lies 20 meV per atom below the crystal."]}, "run_times": {"this_property": ["The learned potential PET-OMat, first guess at the structure, which DFT may not use (1 atom): 8 s on 4 vCPUs (AMD EPYC).", "The learned potential PET-OMat, screening and relaxations of candidate slabs, 3 runs (at most 112 atoms): from 17 s (1 face) to 62 s (7 faces) on 16 vCPUs (AMD EPYC), summing to 1.7 min.", "r²SCAN relaxation in a fixed cell, 5 runs (cell with vacuum): from 7 s (7 atoms, 169 k-points, 3 steps) to 56 s (24 atoms, 52 k-points, 7 steps) on 16 vCPUs, summing to 2.0 min.", "r²SCAN single point, 5 runs: from 16 s (2 atoms, 5,880 k-points) to 43 s (24 atoms, 120 k-points, cell with vacuum) on 16 vCPUs (AMD EPYC), summing to 2.1 min.", "r²SCAN single point, 5 runs: from 19 s (1 atom, 11,200 k-points) to 43 s (1 atom, 11,760 k-points) on 4 vCPUs (AMD EPYC), summing to 2.4 min.", "Together these used 1.7 vCPU-hours.", "These runs were for 5 cuts of its faces together."]}}